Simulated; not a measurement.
{"formula": "MnGa2Te3S", "space_group": "P1", "property": "Bader charges", "method": {"name": "r²SCAN+rVV10, with Bader's analysis of the density", "program": "our DFT code", "known_error": "In our tests on over 100 crystals, our DFT code's and VASP's mean charges of an element differed by 0.01 e in the median, and by about 0.3 e at most, in perchlorates, where our DFT code's match a calculation with all the electrons."}, "notes": ["A Bader charge is not an oxidation state: in a salt it's usually smaller, and in an alloy it also counts how the atoms share the space.", "Our own script averages the atoms' charges, and gives any maximum of the density on a bond between two like atoms of a non-metal or metalloid to those atoms.", "The values leave out spin–orbit coupling.", "The remaining notes are on the crystal's structure and ground state.", "Without a U, the gap in r²SCAN+rVV10 of a compound with moments on an open d shell can be several times too narrow.", "With spin–orbit coupling a gap in r²SCAN+rVV10 is usually too narrow, so it needn't be nearer the real one than the gap without.", "r²SCAN+rVV10 can choose the wrong magnetic order, or give one to a crystal that really has none."], "values": {"mean_charges_e": {"Mn": 1.03, "Ga": 0.84, "Te": -0.58, "S": -0.98}, "mean_basin_volumes_Å3": {"Mn": 16.5, "Ga": 16.6, "Te": 40.1, "S": 30.3}}, "structure": {"cell": {"a": 5.889, "b": 5.998, "c": 6.994, "alpha": 115.04, "beta": 113.26, "gamma": 91.16}, "sites": [["Mn", "1a", 0, 0, 0], ["Ga", "1a", 0.2291, 0.6946, 0.4673], ["Ga", "1a", 0.4544, 0.4567, 0.9861], ["Te", "1a", 0.0678, 0.5585, 0.7092], ["Te", "1a", 0.5944, 0.1013, 0.7083], ["Te", "1a", 0.8393, 0.8489, 0.2527], ["S", "1a", 0.3506, 0.3619, 0.2344]], "relaxed_in": "r²SCAN+rVV10", "starting_structure": "a calculated one from the Open Quantum Materials Database"}, "ground_state": {"method": "r²SCAN+rVV10", "program": "our DFT code", "energy_above_hull_meV_per_atom": 51, "magnetic_order": "antiferromagnetic"}, "run_times": {"this_property": ["Our DFT code, r²SCAN+rVV10 single point with Bader charges (14 atoms, 120 k-points, spin-polarised): 73 s on 16 vCPUs (AMD EPYC)."]}}